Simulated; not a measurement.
{"formula": "Ba6PtZn", "space_group": "P-31c", "property": "relaxed structure and formation energy", "method": {"name": "r²SCAN", "program": "our DFT code", "known_error": "On alloys and other crystals with few anions or none in our tests, it missed measured formation enthalpies by 0.05 eV per atom and volumes by 1.5% on average. Its competing phases and elements may have used any of our builds. Put on one zero, their energies agreed within 0.13 meV per atom in nine of ten, but about one magnetic run in fifty ended in another state."}, "notes": ["A learned potential took the relaxation's first steps, and DFT finished it. No distortion of lower symmetry was looked for, except any that an order of spins or orbitals brings, so the crystal may be unstable against one.", "The values with spin–orbit coupling rest on a further run, with no atom moved and the spins started along c. All the others leave it out. In our tests on six compounds, our DFT code and VASP differed by 0.01 eV per atom on average in the coupling's effect on the formation energy.", "The hull is built from a list of measured and predicted phases of these elements, in the same method. Most of those were relaxed by a learned potential and then loosely by DFT, which in a few left the potential's cell as it was.", "In our tests the cohesive energies of 22 transition metals missed by 0.4 eV per atom on average, and a compound carries its elements' errors in proportion.", "The states at the Fermi level are averaged over about 0.1 eV.", "The formation energy is relative to bcc Ba, fcc Pt and hcp Zn.", "Our list of phases has no other structure of this formula, so none was compared.", "r²SCAN can give a metal moments that are too large, or that the real one lacks, and can choose the wrong order."], "caution": "Some of these results are doubtful; see the notes after them.", "structure": {"cell": {"a": 8.004, "c": 15.318}, "sites": [["Ba", "12i", 0.0027, 0.3199, 0.6202], ["Pt", "2b", 0, 0, 0], ["Zn", "2c", "1/3", "2/3", 0.25]], "relaxed_in": "r²SCAN", "before_relaxation": {"source": "a calculated one from the Alexandria database", "space_group": "P-31c", "cell": {"a": 7.994, "c": 15.336}, "sites": [["Ba", "12i", 0.0049, 0.3233, 0.6202], ["Pt", "2b", 0, 0, 0], ["Zn", "2c", "1/3", "2/3", 0.25]]}}, "values": {"formation_energy_eV_per_atom": -0.306, "energy_above_hull_meV_per_atom": 40, "cohesive_energy_eV_per_atom": 2.73, "band_gap_eV": 0.0, "states_at_fermi_level_per_eV_per_atom": 0.66, "unenhanced_sommerfeld_coefficient_mJ_per_K2_per_mol_of_atoms": 1.57, "density_g_per_cm3": 4.24, "volume_Å3_per_atom": 53.12, "magnetic_order": "ferromagnetic", "kind_of_order_is_decided_in_this_method": false, "net_moment_μB_per_formula_unit": 0.19, "formation_energy_with_spin_orbit_eV_per_atom": -0.291, "band_gap_with_spin_orbit_eV": 0.0, "dimensions_of_bonding": 3, "is_polar": false, "nearest_neighbours_Å": {"Ba–Pt": 3.15, "Ba–Zn": 3.39}, "neighbours": {"Ba": "1 Pt at 3.15 Å and 1 Zn at 3.39 Å (Pt–Ba–Zn 133°)", "Pt": "6 Ba at 3.15 Å [octahedron]", "Zn": "6 Ba at 3.39 Å [octahedron]"}, "lowest_mixture_of_other_formulas": [{"formula": "Ba4Pt", "space_group": "P2/m", "share_of_atoms": 0.625, "formation_energy_eV_per_atom": -0.463, "structure_is_from": "OQMD"}, {"formula": "Ba2Zn", "space_group": "I4/mmm", "share_of_atoms": 0.375, "formation_energy_eV_per_atom": -0.149, "structure_is_from": "the Materials Project"}], "energy_above_that_mixture_meV_per_atom": 40}, "notes_on_the_results": {"notes": ["The magnetic order is undecided, since no order with opposed spins was tried.", "Its states at the Fermi level have no value with spin–orbit coupling, since the ground state and the further runs with it and without it don't all have the same net moment, which may or may not be the coupling's doing."]}, "run_times": {"relaxation_and_ground_state": ["The learned potential PET-MAD, first guess at the structure, which DFT may not use (16 atoms): 12 s on 4 vCPUs (Intel Xeon).", "Our DFT code, r²SCAN single point, 2 runs (16 atoms): 24 s (48 k-points, light settings) and 86 s (18 k-points, spin-polarised) on 4 vCPUs (Intel Xeon).", "Our DFT code, r²SCAN single point, 2 runs (16 atoms, 48 k-points, spin-polarised, light settings): 18 to 19 s each on 16 vCPUs.", "Our DFT code, r²SCAN relaxation, 4 runs (16 atoms): from 12 s (75 k-points, 4 steps) to 67 s (144 k-points, spin-polarised, 2 steps) on 16 vCPUs, summing to 2.7 min.", "Our DFT code, r²SCAN single point with band energies (16 atoms, 144 k-points, bands at 51 k-points, spin-polarised): 1.9 min on 16 vCPUs (Intel Xeon).", "Our DFT code, r²SCAN single point with density of states (16 atoms, 32 k-points, 256-point k-mesh for the density of states, spin-polarised): 40 s on 16 vCPUs (AMD EPYC).", "Our DFT code, r²SCAN+SOC single point with density of states (16 atoms, 32 k-points, 256-point k-mesh for the density of states): 2.1 min on 16 vCPUs (AMD EPYC).", "Together these used 2.2 vCPU-hours."]}}